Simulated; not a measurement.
{"formula": "NaCuZrS3", "space_group": "Cmcm", "property": "point defect", "of": {"defect": "Al on Zr's site"}, "method": {"name": "HSE06 supercell at one k-point, with the atoms held where r²SCAN left them after a search in PBEsol, and corrected for its size", "program": "VASP 6.6.1, with our DFT code for the band gap and the permittivities, and pydefect 0.10.1 for the correction"}, "notes": ["Charges from +1 to −1 were calculated, in a supercell of 60 atoms whose images lie 9.8 Å apart. There, at one mean-value k-point, away from Γ, VASP relaxed nine defect structures with PBEsol, and then, with r²SCAN, the best at each charge that the defect held. A relaxation stops, often at its first step in the second functional, once it is predicted to gain under 4 meV more in the first or 8 meV in the second, and that gain is counted. One that runs out of steps may have up to 50 meV left. The size correction (after Kumagai and Oba) uses a static permittivity of 10 to 69 by axis.", "Only the nearest neighbours are listed, so longer bonds may be left out.", "The remaining notes are on the crystal's structure and ground state.", "r²SCAN puts Cu's and Ag's filled d levels too high, so such a compound's gap is typically 0.6 to 1.1 eV too narrow, and can close."], "caution": "Some of these results are doubtful; see the notes after them.", "values": {"host_band_gap_eV": 1.4, "stable_charges": [0, -1], "transition_levels": [{"charges": "0/-1", "above_valence_band_eV": null, "below_conduction_band_eV": null}]}, "structure": {"cell": {"a": 3.704, "b": 12.969, "c": 9.782}, "sites": [["Na", "4c", 0, 0.2501, 0.25], ["Cu", "4c", 0, 0.5302, 0.25], ["Zr", "4a", 0, 0, 0], ["S", "4c", 0, 0.9229, 0.25], ["S", "8f", 0, 0.3693, 0.5604]], "relaxed_in": "r²SCAN", "starting_structure": "a calculated one from the Materials Project"}, "ground_state": {"method": "r²SCAN", "program": "our DFT code", "energy_above_hull_meV_per_atom": 0, "magnetic_order": "none"}, "notes_on_the_results": {"notes": ["VASP then ran HSE06 on three of the defect's structures and on the perfect cell, with the atoms held. Those are the states that were stable in r²SCAN or might become so, and the hybrid hasn't tested any other charge. The valence-band top is the perfect cell's highest level, moved by r²SCAN's step from its k-point to the true top, and the gap of 1.4 eV is HSE06's by our DFT code.", "A carrier is widely spread in the hybrid. In so small a cell its exchange with itself and the size correction then make its level too deep, so that isn't settled. In our tests such acceptors came out 0.15 to 0.35 eV deeper than measured.", "As the Fermi level rises through the gap, the defect's charge goes from 0 to −1. (0/−1) isn't settled, and came out 0.03 eV above the valence-band top and 1.38 eV below the conduction-band bottom. No positive state was found to be stable in the gap (though the crossing (+1/0) lies only 0.02 eV inside the valence band).", "Counting from the valence-band top, the study from r²SCAN's energies, in the same gap, has (0/−1) shallow, under 0.01 eV from the valence-band top by a hydrogen-like model.", "At a charge of −1, it has 6 S at 2.45 to 2.60 Å and 4 Cu at 3.19 Å, where Zr had 6 S at 2.58 to 2.64 Å and 4 Cu at 3.09 Å. At a charge of 0, with one unpaired electron, it has 6 S at 2.43 to 2.59 Å and 4 Cu at 3.17 Å, where Zr had 6 S at 2.58 to 2.64 Å and 4 Cu at 3.09 Å.", "At a charge of 0 a carrier has a wide orbital, which in so small a cell gains up to 0.11 eV too much by exchange with itself, so it may be bound that much less."], "on_the_method": {"known_error": "Only two deep acceptors' levels were checked, which were 0.06 and 0.13 eV deeper than measured."}}, "run_times": {"this_property": ["Our DFT code, r²SCAN single point (12 atoms, 48 k-points): 5 s on 4 vCPUs (AMD EPYC).", "Our DFT code, HSE06 single point with band energies (12 atoms, 96 k-points, bands at 1 k-point): 95 s on 16 vCPUs (AMD EPYC).", "Our DFT code, r²SCAN single point with band energies (12 atoms, 96 k-points, bands at 4 k-points): 12 s on 4 vCPUs (AMD EPYC).", "Our DFT code, r²SCAN DFPT Γ-point phonons, permittivity and Born charges with their ground state (12 atoms, 120 k-points, 675-point k-mesh for the density and further k-points of its own for the field's response): 2.2 min on 16 vCPUs (AMD EPYC).", "pydefect, finite-size charge corrections, 13 runs: 2 to 5 s each on 4 vCPUs (AMD EPYC), summing to 42 s.", "Its runs, timed or not, include those on the perfect crystal, and the semilocal search for the defect's structures."]}}